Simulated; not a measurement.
{"material": "amorphous Al₇₆Y₁₄Hf₁₀ oxynitride with 44% N", "family": "amorphous high-κ oxides", "design": {"base": "Al", "second": "Hf", "second_percent": 10, "third": "Y", "third_percent": 14, "fourth": null, "fourth_percent": 0, "nitrogen": 44}, "nominal_atomic_percent": {"Al": 33.47, "Hf": 4.4, "N": 24.62, "O": 31.34, "Y": 6.17}, "method": "One cell of this glass, which learned potentials quenched from the melt and DFT then relaxed. One cell's values scatter about the glass's. Springs kept the hot anions from pairing. So fast a quench leaves more disorder than a real glass has, and the composition may really crystallise or unmix. VASP then calculated the cells in r²SCAN+rVV10 at one k-point, without spin. A cell counts as relaxed if no force is over 0.15 eV/Å. A learned potential proposes how the ions follow a strain or a field, and directions in which it slides are pinned. That can leave one cell's modulus a fifth too high. The moduli are Voigt's averages, an upper bound. Neighbours are counted within 1.32 times the cation's usual distance to its three nearest anions, and their means are over the cations. The mean bond length averages each kind of bond's median. The formation energy is from the elements' crystals and molecules, whose runs had their own cutoff and k-meshes, with no correction. The electrons' responses are plain r²SCAN's. The spectrum is of independent electrons on a finer mesh, with the empty bands raised by HSE06's shift. Tauc's line is fitted where α is 30,000 to 200,000 per cm, and no gap is given where it ends well below the cells' lowest transitions. The index is at 633 nm, from ε∞ in a finite field, with that spectrum's dispersion.", "check_against_measurements": {"summary": "Against measurements on dense films and bulk glasses of oxides and oxynitrides, this method's mean error, and its root-mean-square error in a change, were: density 1% low and 5% (45 cases); Young's modulus 18% low and 21% (29 cases); index 1% high and 3% (34 cases); dielectric constant κ 3% low and 37% (76 cases); Tauc gap 13% low and 23% (31 cases, and 1 with no value). Over amorphous materials of all sorts, they were 1% high and 2% for 50 bond lengths, and 1% high and 13% for 53 coordination numbers. No formation energy or thermal conductivity was compared.", "properties": {"density": {"bar": "met", "least_change_taken_as_resolved": "12%"}, "Young's modulus": {"bar": "missed, with an error in a change of 21% (23% among films), against a bar of 11% and 64% for predicting no change", "least_change_taken_as_resolved": "26%"}, "refractive index": {"bar": "missed, with an error in a change of 4.1% among films, against a bar of 3.5% and 19% for predicting no change", "least_change_taken_as_resolved": "7%"}, "dielectric constant κ": {"bar": "missed, with an error in a change of 37% (45% among films), against a bar of 15% and 90% for predicting no change", "least_change_taken_as_resolved": "57%"}, "Tauc gap": {"bar": "missed, with an error in a change of 23%, against a bar of 9% and 39% for predicting no change", "least_change_taken_as_resolved": "26%"}, "mean bond length": {"bar": "missed, with an error in a change of 2.7% among films, against a bar of 2% and 22% for predicting no change", "least_change_taken_as_resolved": "4%"}, "mean coordination number": {"bar": "missed, with an error in a change of 13% (15% among films), against a bar of 10% and 69% for predicting no change", "least_change_taken_as_resolved": "17%"}}}, "atoms_in_the_cell": {"Al": 35, "Hf": 4, "N": 25, "O": 32, "Y": 6}, "density_g_per_cm3": 4.113, "youngs_modulus_gpa": 171.2, "mean_coordination": 4.489, "mean_bond_length_angstrom": 1.955, "formation_energy_ev_per_atom": -2.477, "bulk_modulus_gpa": 137.309, "shear_modulus_gpa": 66.244, "failures": [], "structure_from_the_learned_potential": {"cubic_cell_side_angstrom": 10.727, "positions_angstrom": {"Al": [[2.676, 2.793, 10.224], [5.68, 9.656, 4.298], [9.791, 2.088, 2.605], [1.196, 3.945, 1.501], [0.23, 0.63, 8.901], [6.629, 9.698, 8.261], [1.283, 7.208, 1.317], [7.18, 7.262, 10.231], [5.873, 1.923, 0.109], [10.198, 3.091, 7.151], [2.875, 3.052, 7.411], [3.501, 0.336, 9.33], [6.794, 0.739, 5.838], [7.442, 10.428, 0.395], [8.462, 3.005, 5.024], [3.524, 0.0, 6.486], [7.876, 1.571, 8.364], [5.898, 3.547, 6.61], [0.135, 8.284, 3.922], [9.845, 2.734, 10.304], [9.278, 8.645, 9.712], [6.678, 6.6, 7.188], [3.834, 2.175, 4.737], [4.405, 5.192, 5.127], [2.411, 7.774, 5.728], [3.376, 1.438, 1.667], [8.627, 10.18, 3.425], [9.043, 7.778, 1.789], [7.876, 4.424, 8.857], [2.553, 6.016, 8.718], [3.089, 7.986, 10.559], [7.92, 7.418, 4.472], [4.377, 8.451, 8.091], [4.321, 3.968, 1.981], [2.673, 9.378, 2.949]], "Hf": [[1.241, 8.642, 8.371], [4.949, 5.264, 10.14], [0.223, 10.421, 1.331], [6.532, 1.904, 3.149]], "N": [[8.467, 6.476, 2.984], [1.641, 6.795, 7.288], [6.893, 3.14, 8.09], [0.06, 8.406, 2.061], [4.095, 7.046, 9.28], [8.929, 7.106, 0.121], [10.514, 9.94, 10.071], [5.809, 3.651, 0.79], [2.876, 8.032, 1.651], [6.691, 2.527, 5.287], [4.464, 2.118, 3.067], [9.707, 1.98, 8.656], [1.643, 9.078, 4.492], [3.215, 4.191, 8.99], [7.548, 0.151, 7.314], [1.496, 7.027, 10.122], [3.045, 9.027, 6.985], [2.747, 3.15, 1.331], [4.019, 3.508, 5.97], [4.127, 1.405, 10.651], [6.858, 5.955, 8.946], [7.091, 0.114, 4.079], [10.146, 0.421, 3.25], [7.428, 9.071, 9.815], [8.332, 3.134, 3.104]], "O": [[4.924, 4.932, 3.423], [3.881, 5.531, 1.065], [6.184, 6.618, 0.825], [3.463, 1.293, 7.74], [0.558, 3.737, 10.578], [9.162, 8.783, 4.394], [6.307, 8.019, 4.191], [9.603, 1.903, 5.831], [4.379, 9.449, 3.225], [0.691, 5.615, 1.777], [7.27, 1.132, 9.996], [4.94, 10.027, 8.766], [5.992, 8.21, 7.369], [8.075, 6.862, 6.132], [0.364, 3.232, 2.864], [5.11, 10.715, 5.679], [9.892, 1.568, 0.9], [8.64, 4.062, 10.506], [9.485, 4.351, 5.614], [2.642, 9.495, 9.706], [0.62, 10.401, 7.441], [6.479, 0.78, 1.457], [0.26, 6.708, 4.703], [2.149, 0.131, 1.977], [3.541, 6.697, 4.862], [9.584, 4.681, 8.151], [2.667, 0.978, 5.221], [1.193, 3.07, 6.957], [1.705, 1.37, 9.641], [10.006, 7.76, 8.356], [5.789, 5.359, 6.273], [8.332, 9.521, 1.731]], "Y": [[4.697, 7.092, 2.649], [0.541, 0.47, 5.333], [7.549, 4.893, 1.545], [10.406, 5.747, 9.965], [10.135, 5.087, 3.63], [10.154, 6.293, 6.691]]}}, "structure_relaxed_by_dft": {"cubic_cell_side_angstrom": 10.723, "positions_angstrom": {"Al": [[2.658, 2.794, 10.222], [5.678, 9.661, 4.29], [9.795, 2.085, 2.6], [1.204, 3.951, 1.495], [0.224, 0.626, 8.9], [6.616, 9.693, 8.256], [1.274, 7.209, 1.306], [7.175, 7.26, 10.23], [5.875, 1.921, 0.104], [10.188, 3.094, 7.145], [2.879, 3.064, 7.41], [3.496, 0.341, 9.33], [6.789, 0.738, 5.827], [7.431, 10.414, 0.394], [8.456, 3.0, 5.022], [3.516, 0.005, 6.483], [7.871, 1.559, 8.366], [5.898, 3.544, 6.612], [0.136, 8.271, 3.91], [9.848, 2.734, 10.299], [9.267, 8.641, 9.7], [6.681, 6.596, 7.19], [3.835, 2.17, 4.74], [4.42, 5.186, 5.123], [2.419, 7.761, 5.732], [3.384, 1.434, 1.661], [8.62, 10.175, 3.412], [9.033, 7.779, 1.788], [7.877, 4.417, 8.864], [2.547, 6.016, 8.727], [3.093, 7.973, 10.563], [7.92, 7.427, 4.481], [4.367, 8.448, 8.093], [4.322, 3.964, 1.985], [2.673, 9.375, 2.954]], "Hf": [[1.243, 8.645, 8.381], [4.947, 5.257, 10.141], [0.241, 10.424, 1.316], [6.52, 1.923, 3.138]], "N": [[8.457, 6.477, 2.989], [1.65, 6.796, 7.288], [6.892, 3.133, 8.09], [0.057, 8.409, 2.049], [4.092, 7.037, 9.279], [8.929, 7.111, 0.116], [10.506, 9.927, 10.057], [5.812, 3.646, 0.797], [2.866, 8.032, 1.657], [6.682, 2.523, 5.278], [4.455, 2.127, 3.062], [9.699, 1.98, 8.648], [1.644, 9.062, 4.495], [3.229, 4.194, 8.995], [7.537, 0.147, 7.307], [1.501, 7.023, 10.117], [3.04, 9.025, 6.981], [2.753, 3.149, 1.329], [4.022, 3.512, 5.967], [4.126, 1.413, 10.647], [6.857, 5.947, 8.953], [7.09, 0.124, 4.071], [10.146, 0.411, 3.229], [7.417, 9.066, 9.81], [8.34, 3.141, 3.102]], "O": [[4.953, 4.921, 3.422], [3.886, 5.53, 1.078], [6.169, 6.633, 0.822], [3.452, 1.297, 7.74], [0.578, 3.724, 10.562], [9.165, 8.782, 4.382], [6.305, 8.023, 4.196], [9.603, 1.9, 5.825], [4.38, 9.456, 3.212], [0.661, 5.616, 1.748], [7.279, 1.126, 10.001], [4.931, 10.027, 8.762], [5.984, 8.2, 7.375], [8.079, 6.862, 6.138], [0.369, 3.232, 2.856], [5.099, 0.001, 5.666], [9.896, 1.565, 0.894], [8.649, 4.063, 10.514], [9.475, 4.343, 5.618], [2.654, 9.486, 9.711], [0.629, 10.403, 7.441], [6.472, 0.771, 1.464], [0.246, 6.701, 4.697], [2.156, 0.131, 1.98], [3.543, 6.682, 4.849], [9.574, 4.673, 8.147], [2.653, 0.988, 5.221], [1.191, 3.11, 6.982], [1.697, 1.351, 9.657], [10.007, 7.759, 8.348], [5.791, 5.356, 6.28], [8.313, 9.511, 1.727]], "Y": [[4.699, 7.093, 2.655], [0.533, 0.45, 5.326], [7.539, 4.902, 1.555], [10.403, 5.741, 9.962], [10.124, 5.078, 3.626], [10.158, 6.284, 6.689]]}}, "run_times": ["melt and quench on the learned potential PET-MAD-S 1.6 (with VASP's single points, to correct its pressure), 6 runs (100 to 102 atoms): 5,158 to 8,869 s each on 4 vCPUs (AMD EPYC).", "r²SCAN+rVV10 relaxation in VASP, 6 runs (100 to 102 atoms): 303 to 722 s each on 16 vCPUs (AMD EPYC).", "r²SCAN response to a field in VASP, 4 runs (100 to 102 atoms): 1,136 to 1,434 s each on 16 vCPUs (AMD EPYC).", "r²SCAN+rVV10 force constants in VASP, 4 runs (100 to 102 atoms): 553 to 801 s each on 16 vCPUs (AMD EPYC).", "r²SCAN+rVV10 elastic constants in VASP, 6 runs (100 to 102 atoms): 709 to 1,452 s each on 16 vCPUs (AMD EPYC, Intel Xeon).", "HSE06 levels in VASP, 4 runs (100 to 102 atoms): 107 to 227 s each on 16 vCPUs (AMD EPYC, Intel Xeon).", "r²SCAN optical spectrum in VASP, 4 runs (100 to 102 atoms): 586 to 625 s each on 16 vCPUs (AMD EPYC)."]}